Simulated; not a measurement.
{"formula": "SrCa2SbN", "space_group": "P4/mmm", "property": "dielectric response", "method": {"name": "r²SCAN perturbation theory, at 0 K", "program": "dft", "known_error": "In our tests against measurements, in r²SCAN, electronic permittivities of main-group and closed-shell compounds were typically 4% too high (65 crystals), and static ones from 20 to 40 were 16% off (20, mostly measured at room temperature)."}, "notes": ["In our tests on crystals that have gaps under 1.5 eV and no Pb or Bi, the electronic permittivity was up to 40% off.", "The indices and the reflectance, at normal incidence, hold well below the gap and above the vibrations, and the polarisability is by Clausius and Mossotti's relation. A single permittivity is a mean over directions, and the single index and the reflectance follow from the mean electronic permittivity. The principal indices are listed lowest first, and the birefringence is their spread.", "Tensors have x along a and y in the plane of a and b, and a Born tensor is that of the atom at its site's listed position, with a row for each direction of the field.", "The listed frequencies are harmonic, at Γ and transverse, with each degenerate set given once. Stability away from Γ wasn't calculated.", "The values leave out spin–orbit coupling."], "caution": "Some of these results are doubtful; see the notes after them.", "structure": {"cell": {"a": 4.885, "c": 5.142}, "sites": [["Sr", "1a", 0, 0, 0], ["Ca", "2e", 0, 0.5, 0.5], ["Sb", "1c", 0.5, 0.5, 0], ["N", "1b", 0, 0, 0.5]], "relaxed_in": "r²SCAN", "starting_structure": "a calculated one from the Alexandria database"}, "values": {"static_permittivity": 27.4, "electronic_permittivity": 8.69, "ionic_permittivity": 18.7, "refractive_index": 2.95, "principal_refractive_indices": [2.905, 2.905, 3.029], "birefringence": 0.124, "reflectance_below_the_gap": 0.243, "electronic_polarisability_Å3_per_formula_unit": 21.1, "static_permittivity_tensor": [[23.9, 0, 0], [0, 23.9, 0], [0, 0, 34.2]], "electronic_permittivity_tensor": [[8.44, 0, 0], [0, 8.44, 0], [0, 0, 9.17]], "born_charges_e": [{"site": "Sr", "mean": 2.33, "tensor": [[2.35, 0, 0], [0, 2.35, 0], [0, 0, 2.28]]}, {"site": "Ca", "mean": 2.51, "tensor": [[2.35, 0, 0], [0, 2.54, 0], [0, 0, 2.65]]}, {"site": "Sb", "mean": -3.17, "tensor": [[-3.08, 0, 0], [0, -3.08, 0], [0, 0, -3.36]]}, {"site": "N", "mean": -4.18, "tensor": [[-4.15, 0, 0], [0, -4.15, 0], [0, 0, -4.23]]}], "infrared_active_frequencies_cm-1": [78, 104, 119, 199, 231, 277, 324], "permittivity_that_each_adds": [6.36, 3.7, 1.58, 0.15, 0.08, 4.94, 1.84], "other_optical_frequencies_cm-1": [125], "highest_polar_longitudinal_frequency_cm-1": 418}, "ground_state": {"method": "r²SCAN", "program": "dft", "energy_above_hull_meV_per_atom": 21, "magnetic_order": "none"}, "notes_on_the_results": {"notes": ["The k-mesh may be coarse for the vibrations. It wasn't refined further, since a small error in their forces would change the static permittivity by under 4%.", "The least direct gap is only 0.56 eV in r²SCAN, whose gaps are usually too narrow, so the electronic permittivity and the figures that grow with it may be too large. In our tests r²SCAN's ε∞ was 7% above measurement in GaAs, but 29% in Cu₂O, whose band edge has d states.", "Of the 18.7 that the ions add to the mean permittivity, 6.36 comes from the vibration at 78 cm⁻¹ (kinetic energy 59% Sb, 22% Ca and 18% Sr), 4.94 from that at 277 cm⁻¹ (93% N) and 3.70 from that at 104 cm⁻¹ (62% Ca and 35% Sb). The polar vibrations' mean frequency, weighted by what each adds and taken over inverse squares, is 108 cm⁻¹.", "The lowest optical vibration's kinetic energy is 59% Sb, 22% Ca and 18% Sr, and the highest one's 95% N.", "The structure's symmetry forbids piezoelectricity.", "The remaining notes are on the crystal's structure and ground state.", "Without spin–orbit coupling, a narrow gap in r²SCAN of a compound of Sb, Te, Hg or Tl can be too wide as well as too narrow."]}, "run_times": {"this_property": ["r²SCAN DFPT Γ-point phonons, permittivity and Born charges with their ground state (5 atoms, 320 k-points, further k-points of its own for the field's response): 34 s on 16 vCPUs (AMD EPYC)."]}}